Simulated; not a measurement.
{"formula": "CaPaF6", "space_group": "Fm-3m", "property": "electric field gradients and quadrupole couplings", "method": {"name": "r²SCAN", "program": "dft", "known_error": "In our tests on 74 crystals, none a known magnet or with a U, 83 quadrupole couplings lay typically 10% from the measured ones, but small ones can be far off, and in four salts with nearly degenerate d orbitals Fe's Mössbauer splittings were mostly 1.6 to 3 times too large."}, "notes": ["The gradients are for atoms at rest. Vzz is the tensor's principal value of largest size.", "Spin–orbit coupling is left out, which can move the gradients at and beside Pa. In our tests it moved some heavy elements' by next to nothing, and Bi's in Bi₂Se₃ by over half.", "The gradients are those of the magnetic state, whose order, uneven filling of the orbitals or slight distortion can give a site a gradient or an asymmetry that the structure's symmetry forbids. Where it makes a site's atoms differ, the largest is given.", "The remaining notes are on the crystal's structure and ground state.", "Few compounds of Pa have been made, so a missing competing phase is likelier than usual.", "A partly filled 5f shell has several states in r²SCAN, and a calculation can end in one that is up to 0.1 eV per atom above the lowest, with another gap and another ranking of the magnetic orders.", "r²SCAN puts the filled 5f levels of protactinium too high and the empty ones too low, so the real gap may be much wider than r²SCAN's, as it was by 1.5 to 2 eV in our tests of three dioxides.", "With spin–orbit coupling a gap in r²SCAN is usually too narrow, so it needn't be nearer the real one than the gap without.", "r²SCAN can choose the wrong magnetic order, or give one to a crystal that really has none."], "caution": "The crystal's structure or ground state is in some doubt; see the notes after the results.", "structure": {"cell": {"a": 8.911}, "sites": [["Ca", "4a", 0, 0, 0], ["Pa", "4b", 0.5, 0.5, 0.5], ["F", "24e", 0.2529, 0, 0]], "relaxed_in": "r²SCAN", "starting_structure": "a calculated one from the Open Quantum Materials Database"}, "values": {"sites": {"Ca": {"Vzz_1e21_V_per_m2": 0.0}, "Pa": {"Vzz_1e21_V_per_m2": 0.0}, "F": {"Vzz_1e21_V_per_m2": 3.06, "asymmetry": 0.0, "Vzz_axis": "along ⟨100⟩ (along its bonds to Ca and Pa)"}}}, "ground_state": {"method": "r²SCAN", "program": "dft", "energy_above_hull_meV_per_atom": 46, "magnetic_order": "ferromagnetic", "kind_of_order_is_decided_in_this_method": false}, "notes_on_the_results": {"notes": ["Among the atoms of F, Vzz lies along 3 different directions.", "By Löwdin's projections, F's p orbital along the axis of Vzz holds 1.81 electrons, and the two across it 1.88 each on average. These counts move charge from anions to cations, so they compare only between sites with like neighbours, and to about 0.03 electron. In our tests an imbalance of under 0.2 electron followed the gradient poorly.", "The remaining notes are on the crystal's structure and ground state.", "The ground state's moments on protactinium are the spins alone, without the orbital moments that spin–orbit coupling brings. The real moments on protactinium, and their order, may be quite different, or they may vanish.", "The magnetic order is undecided, since the lowest states are too close to rank with confidence."]}, "run_times": {"this_property": ["r²SCAN single point with electric field gradients (8 atoms, 6×6×6 k-mesh, spin-polarised): 29 s on 4 vCPUs (Intel Xeon).", "r²SCAN single point (8 atoms, 6×6×6 k-mesh, spin-polarised): 30 s on 4 vCPUs (Intel Xeon).", "Together these used 3.9 vCPU-minutes."]}}